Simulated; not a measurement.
{"formula": "Li2Cu2PuSe4", "space_group": "C2/m", "property": "plasma frequency and Fermi velocity", "method": {"name": "r²SCAN", "program": "The DFT code and BoltzTraP2 26.3.1", "known_error": "In our tests on 28 metals, its plasma frequencies missed the measured ones by 13% in the median and were mostly too high, most of all in the magnets Fe and FeSn, at 1.7 and 2.6 times the measured."}, "notes": ["BoltzTraP2 interpolated the bands from 482 irreducible k-points. The sums over the Fermi surface are at 300 K, without spin–orbit coupling. The plasma frequency is Drude's, unscreened. All electrons are taken to have one mean free path λ, which isn't calculated. Correlations that make electrons heavier are left out.", "In reality an actinide's 5f bands are much changed by spin–orbit coupling and by correlation, which are left out, so these figures are only a rough guide wherever those bands reach the Fermi level.", "These are the figures of the magnetic order that is given, and can change much with that order.", "The remaining notes are on the crystal's structure and ground state.", "A partly filled 5f shell has several states in r²SCAN, and a calculation can end in one that is up to 0.1 eV per atom above the lowest, with another gap and another ranking of the magnetic orders.", "r²SCAN puts the filled 5f levels of plutonium too high and the empty ones too low, which can close a gap.", "The ground state's two gaps alone don't show whether spin–orbit coupling has inverted the bands.", "r²SCAN can give a metal moments that are too large, or that the real one lacks, and can choose the wrong order."], "caution": "Some of these results are doubtful; see the notes after them.", "structure": {"cell": {"a": 14.534, "b": 3.915, "c": 7.684, "beta": 121.15}, "sites": [["Li", "4i", 0.1387, 0, 0.5492], ["Cu", "4i", 0.3173, 0, 0.0142], ["Pu", "2a", 0, 0, 0], ["Se", "4i", 0.2283, 0, 0.2182], ["Se", "4i", 0.4923, 0, 0.7264]], "relaxed_in": "r²SCAN", "starting_structure": "a calculated one from the Alexandria database"}, "values": {"plasma_frequency_eV": 0.64, "rms_fermi_velocity_1e5_m_per_s": 1.03, "resistivity_times_mean_free_path_1e-16_ohm_m2": 187, "lowest_plasma_frequency_eV": 0.19, "highest_plasma_frequency_eV": 1.07, "resistivity_times_mean_free_path_along_best_axis_1e-16_ohm_m2": 73.6, "resistivity_times_mean_free_path_along_worst_axis_1e-16_ohm_m2": null}, "ground_state": {"method": "r²SCAN", "program": "dft", "energy_above_hull_meV_per_atom": 21, "magnetic_order": "antiferromagnetic"}, "notes_on_the_results": {"notes": ["The plasma frequency is 1.07 eV along b, 0.21 at 19° from the normal to the bc plane and 0.19 at 19° from c, with a root mean square of 0.64. On their own k-mesh, these sums have 0.31 states per eV and atom at the Fermi level.", "The resistivity times λ is 73.6 × 10⁻¹⁶ Ω m² along b, 614 at 27° from the normal to the ab plane and 1200 at 7° from [10−1], with a harmonic mean of 187. A product of over 999 isn't given as a value, since it is only rough, and the k-mesh's noise can make it far too low.", "A plasma frequency under 0.2 eV may be mostly the k-mesh's noise.", "Its free electrons move almost only along one direction. Such a metal often opens a gap by a Peierls distortion, which needs a larger cell or less symmetry than the relaxation allows.", "The remaining notes are on the crystal's structure and ground state.", "The ground state's moments on plutonium are the spins alone, without the orbital moments that spin–orbit coupling brings. The real moments on plutonium, and their order, may be quite different, or they may vanish."]}, "run_times": {"this_property": ["r²SCAN single point with band energies, 6 runs (18 atoms, 294 k-points, spin-polarised): from 3.2 min (bands at 157 k-points) to 8.5 min (bands at 320 k-points) on 16 vCPUs (Intel Xeon), summing to 36 min.", "BoltzTraP2, band interpolation and Boltzmann transport, 3 runs (18 atoms, 12 bands): from 2 s (64 irreducible k-points) to 4 s (482 irreducible k-points) on 4 vCPUs, summing to 8 s.", "Together these used 9.5 vCPU-hours."]}}